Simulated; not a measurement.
{"formula": "KLa4Te5", "space_group": "Immm", "property": "optical response and colour of a metal", "method": {"name": "r²SCAN+rVV10", "program": "dft", "known_error": "In our tests on 21 metals, its reflectance near 633 nm missed the measured one by 4 percentage points in the median, but by 19 to 28 in copper, TiN and AuAl₂, and in an earlier test by 38 in VN."}, "notes": ["The spectrum is that of independent particles, without local fields or spin–orbit coupling. The free electrons' damping isn't calculated, but taken as 0.1 eV. The transitions between bands are smeared by 0.1 eV, and their lifetimes, which would smooth peaks and dips, are left out.", "A reflectance is a flat surface's at normal incidence, and the colour is that of its mirror reflection in daylight. They and ε are means over polarisations. The film is free-standing and has that mean ε, and the sunlight is AM1.5G. The sphere is far smaller than the wavelength, and a value for a range is a mean over photon energy. The dip is the lowest clear local minimum from 390 to 750 nm, and its place is only rough.", "r²SCAN+rVV10 misplaces the f levels of La, so the transitions from or to them are unreliable.", "The lowest plasmon is taken as the first energy at which ε₁ rises through zero with an ε₂ under 2, or under 5 if that zero is sharp. The strongest peak of energy loss can lie far higher. Over 8 eV ε₁ often grazes zero, so the plasmon can be many eV wide, and another zero could have counted. Its energy hasn't been tested against measurement."], "values": {"unscreened_plasma_energy_of_free_electrons_eV": 3.14, "least_unscreened_plasma_energy_over_polarisations_eV": 2.01, "polarisation_of_plasmon_and_onset": "along b", "lowest_plasmon_eV": 12.93, "interband_onset_eV": null, "reflectance_percent": {"450 nm": 20, "550 nm": 14, "633 nm": 17, "650 nm": 18}, "permittivity_at_633_nm": {"ε1": 2.8, "ε2": 3.3}, "dip_in_reflectance": {"wavelength_nm": 560, "reflectance_percent": 14}, "interband_ε2": {"0.5 eV": 6.3, "0.75 eV": 22, "1 eV": 6.3, "1.25 eV": 3.2, "1.5 eV": 2.3, "2 eV": 3.0, "3 eV": 2.7, "5 eV": 8.3}, "colour_CIELAB": {"L*": 46, "a*": 6, "b*": -10, "C*": 12}, "sunlight_absorbed_by_an_opaque_piece_percent": 66, "daylight_through_a_10_nm_film_percent": 77, "width_of_hyperbolic_range_eV": 0.08, "absorption_of_a_small_sphere_in_water_um2_per_um3": {"400 to 700 nm": 8.9, "700 to 1350 nm": 20}, "mean_interband_ε2_from_800_to_2500_nm": 9.0}, "structure": {"cell": {"a": 4.588, "b": 6.514, "c": 23.286}, "sites": [["K", "2a", 0, 0, 0], ["La", "4i", 0, 0, 0.2044], ["La", "4i", 0, 0, 0.3997], ["Te", "2d", 0.5, 0, 0.5], ["Te", "4j", 0.5, 0, 0.106], ["Te", "4j", 0.5, 0, 0.3021]], "relaxed_in": "r²SCAN+rVV10", "starting_structure": "a calculated one from the Alexandria database"}, "ground_state": {"method": "r²SCAN+rVV10", "program": "dft", "energy_above_hull_meV_per_atom": 16, "magnetic_order": "none"}, "notes_on_the_results": {"notes": ["The free electrons' plasma energy is 3.14 eV (3.4 along a, 3.7 along b and 2.0 along c). The plasmon is given for light polarised along b, where the crystal conducts best. That polarisation's ε₁ first rises through zero at 1.37 eV, but with an ε₂ of 2.1 that is too damped to count as a plasmon. With such a loss a zero counts only if its width is under a fifth of its energy, and this one's width is 0.32 eV. The lowest zero that is sharp, or has little loss, is the plasmon at 12.93 eV.", "Up to 8 eV, the mean ε₂ of the transitions between bands has local peaks of 24 at 0.7 eV, 3.3 at 1.9 eV and 8.8 at 4.8 eV. For light polarised along b, the ε₂ of the transitions between bands is already over 1 at 0.3 eV, the lowest energy that is looked at, so no onset is given. A clear window, in which it stays under 1 just above the plasmon, is looked for only where the plasmon lies under 5 eV.", "At 633 nm, depending on the polarisation, it reflects 16% along a, 17% along b and 19% along c, a contrast of 3 points.", "Between 0.5 and 5 eV, a small sphere of it in water absorbs with its most prominent peak at 1.25 eV, where its cross-section for each volume is 34 μm² per μm³ and ε is −3.7 + 2.8i for the polarisation that absorbs most. By 5 eV that cross-section has risen further, to 44. The sphere's plasmon needs ε₁ near −3.5 and a small ε₂.", "From 0.49 eV to 0.57 eV the crystal is hyperbolic: ε₁ is negative for one polarisation and positive for another, and in both larger in size than ε₂. The loss matters least at 0.52 eV, where ε is −30 + 14i along a, −43 + 11i along b and 22 + 17i along c. Its lower end is set by the positive ε₁, and just beyond it ε is 13 + 14i along c. Its upper end is set by the positive ε₁, and just beyond it ε is 29 + 30i along c."]}, "run_times": {"this_property": ["r²SCAN+rVV10 single point with independent-particle optics (10 atoms, 240 k-points, 120-point k-mesh for the optics, 209 bands, k·p interpolation between the k-points): 90 s on 16 vCPUs (Intel Xeon)."]}}